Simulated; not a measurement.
{"material": "amorphous SiO₂/largely crystalline HfO₂ with an oxide layer of 75% B and 25% Tm", "family": "dipole layers between amorphous silica and largely crystalline hafnia", "design": {"dopant": "Tm", "codopant": "B", "share": 75}, "added_cations_1e14_per_cm2": {"B": 5.44, "Tm": 1.81}, "method": "Learned potentials made this structure. NEP89 quenched the two films, and PET-MAD relaxed them, and then, with every mass set to 25 u, melted the middle of the stack at 5000 K, held it at 3200 K for 4.5 ps, cooled it to 1400 K in 9 ps and then to 100 K, and relaxed it. r²SCAN in our DFT code at 500 eV (PAW, Γ point, dipole correction) then relaxed it for up to 12 steps, towards 0.12 eV/Å. Atoms tagged 0 stayed where the potentials put them, and those tagged 2 moved as one body. The undoped stacks' and crystalline oxides' values were calculated beforehand in our DFT code, with the same PAW files. A threshold shift is the vacuum step of a blank, which is the same stack with a layer of HfO₂, less this stack's. The learned potential is poor for open 4f shells, so it melted Lu in place of Tm, and only the DFT relaxation tells the two apart. There Tm is trivalent, with its 4f electrons held in the core, so their levels are left out of the gap.", "check_against_measurements": "This method missed its check: for six elements, differences between mean shifts were 0.32 V off, where 0.25 was allowed and predicting no change gives 0.44. That supports a large change's direction, and not its size. The other quantities are unchecked. No measured shift was compared for B. No measured shift was compared for Tm.", "limits": "There is no silicon channel, gate metal or fixed charge, and the layer was put at the interface by hand. The potentials have no explicit long-range electrostatics. PET-MAD's energies favour large dipoles more than r²SCAN's do, so it probably exaggerates differences between layers. The slab's free faces can set its gap. The melt's height is fixed by an assumed volume for each oxide, which the added thickness mostly repeats.", "note": "This is one small glass. Its step scatters from glass to glass by 0.6 to 1.2 V, depending on the layer, so only the mean of many is a prediction. A state's shares are as our DFT code divides it among the atoms, and another division would give other shares.", "caution": "Some of these results are doubtful; see the notes after them.", "zero_of_the_shifts": "The blank only adds HfO₂ to HfO₂, which should shift nothing, yet its vacuum step lies 0.26 ± 0.05 V from that of the stack with no layer, for an unknown cause. So the zero of these shifts is unsure by about that much, and those from the blank were mostly more negative than the measured ones. This layer's mean shift is negative from the blank and positive from the stack with no layer, so the calculation doesn't show which way it moves a threshold.", "threshold_shift_of_all_cells_V": {"mean": -0.228, "standard_error": 0.086, "cells": 127, "mean_from_the_stack_with_no_layer": 0.036}, "r2SCAN": {"vacuum_step_hafnia_less_silica_eV": -1.404, "slab_gap_eV": 4.105, "highest_filled_state_shares": {"O": 0.94, "Si": 0.0, "Hf": 0.04, "B": 0.01, "Tm": 0.0}, "lowest_empty_state_shares": {"O": 0.39, "Si": 0.0, "Hf": 0.61, "B": 0.0, "Tm": 0.0}, "threshold_shift_V": -0.167, "largest_force_left_eV_per_angstrom": 0.108, "dopants": {"B": {"effective_coordination_number": 2.9, "oxygen_bond_angstrom": 1.369, "share_of_its_oxygens_on_Si": 0.12, "share_of_its_oxygens_on_Hf": 0.62}, "Tm": {"effective_coordination_number": 5.1, "oxygen_bond_angstrom": 2.197, "share_of_its_oxygens_on_Si": 0.5, "share_of_its_oxygens_on_Hf": 0.1}}, "Si_O_Si_bridges": 42, "oxygens_on_one_Si": 12, "O_O_bonds": 0}, "structure_from_the_learned_potentials": {"cell_angstrom": [10.5, 10.5, 29.0], "elements": "O Si Si O O Si Si O O Si O O O O O O Si Si O O O O O Si O O O O O Si O O Si Si Si O O O O O Si O Si O O Si O Si O O O O O O Si Si Si O Si O Si O O O O O Si Si Si O O O O O O O Hf O O Hf Hf O Hf O Hf O O Hf O O O Hf O O Hf O Hf O O Hf O O O O Hf O O O Hf Hf O O O Hf O Hf O Hf O O O Hf O Hf O Hf O O O Hf O O Hf O O Hf O Hf O O O Hf O O O B O O B O B B Tm O O O O O O O B Tm B O", "tags": "01110110100100100000110011110000010110001101001101000110001101001101100012212112121121211212222111121122221221122221211121122112121112212211212211111111111111111111", "positions_angstrom": [[3.617, 1.126, 7.541], [9.342, 0.538, 12.271], [6.819, 0.268, 11.334], [7.343, 0.737, 9.855], [2.63, 7.328, 5.714], [4.607, 6.704, 12.67], [3.746, 0.187, 10.937], [6.095, 4.151, 5.952], [1.011, 7.702, 17.585], [1.507, 3.139, 6.337], [9.418, 0.23, 6.168], [1.921, 7.971, 10.247], [2.141, 4.634, 6.098], [0.182, 6.115, 6.16], [6.065, 3.369, 10.452], [10.441, 2.784, 6.005], [6.279, 2.517, 6.142], [1.749, 6.162, 6.49], [7.219, 9.412, 7.02], [8.988, 1.961, 8.091], [2.682, 0.03, 12.128], [0.089, 1.014, 13.159], [2.459, 2.173, 5.44], [8.832, 9.543, 7.121], [5.454, 5.321, 12.403], [1.044, 7.916, 12.71], [3.599, 9.763, 16.71], [9.379, 9.44, 12.759], [9.32, 8.074, 6.725], [2.61, 7.685, 8.81], [4.846, 8.746, 6.481], [6.202, 2.205, 7.741], [6.778, 5.261, 6.942], [4.981, 4.753, 16.375], [9.443, 6.507, 7.096], [9.778, 0.895, 10.699], [7.618, 4.124, 12.582], [1.699, 2.822, 7.932], [9.465, 6.393, 8.728], [7.808, 2.2, 5.69], [8.354, 8.234, 12.223], [5.173, 7.681, 11.506], [3.26, 8.761, 6.258], [9.119, 7.441, 11.04], [5.09, 1.649, 5.425], [9.194, 1.832, 6.466], [3.065, 1.48, 10.06], [1.731, 7.047, 11.593], [9.324, 9.931, 8.62], [7.266, 5.797, 10.536], [3.969, 6.852, 9.124], [2.619, 8.9, 7.736], [6.53, 4.688, 8.442], [7.186, 9.198, 11.584], [6.588, 4.6, 11.424], [3.077, 2.262, 8.568], [6.088, 8.315, 7.387], [6.265, 6.781, 6.897], [8.847, 6.075, 10.2], [5.245, 0.595, 11.474], [3.602, 1.123, 5.91], [3.976, 9.412, 9.989], [8.343, 5.433, 6.597], [1.749, 6.509, 8.098], [6.093, 4.887, 15.21], [7.94, 7.178, 13.382], [5.746, 3.326, 8.819], [8.879, 0.834, 9.31], [4.806, 7.993, 10.006], [5.972, 8.356, 9.02], [3.092, 10.142, 5.408], [4.138, 3.494, 8.668], [3.964, 6.004, 16.401], [0.241, 7.956, 21.569], [0.289, 9.707, 23.524], [4.78, 7.433, 14.113], [1.655, 9.705, 22.049], [2.137, 8.057, 15.468], [4.253, 9.916, 19.352], [6.904, 2.698, 22.067], [0.193, 8.139, 19.331], [5.493, 0.953, 21.579], [9.856, 3.355, 16.534], [9.808, 1.884, 18.312], [9.496, 4.449, 23.159], [4.033, 3.456, 16.551], [8.348, 9.703, 23.589], [7.69, 6.072, 18.147], [8.795, 4.376, 18.128], [8.015, 4.448, 21.781], [9.74, 9.802, 18.709], [6.904, 6.199, 22.067], [3.091, 9.703, 23.583], [8.35, 6.202, 23.589], [1.655, 2.704, 22.046], [6.737, 9.658, 19.979], [5.26, 8.271, 19.413], [6.635, 2.752, 19.991], [9.179, 4.624, 15.178], [6.907, 9.7, 22.063], [1.465, 9.586, 19.972], [4.22, 2.477, 19.1], [5.534, 2.698, 23.54], [5.488, 4.448, 21.581], [1.654, 6.205, 22.049], [2.77, 7.956, 21.765], [8.352, 9.429, 16.153], [8.019, 7.95, 21.776], [9.494, 7.951, 23.159], [5.312, 4.155, 19.531], [8.87, 1.801, 15.926], [5.49, 7.944, 21.58], [8.349, 2.698, 23.592], [9.496, 0.952, 23.158], [5.535, 6.197, 23.54], [5.564, 0.879, 19.428], [0.239, 4.454, 21.568], [8.473, 0.515, 17.351], [2.352, 2.446, 13.975], [6.569, 6.16, 19.853], [0.291, 2.704, 23.525], [2.583, 3.096, 17.881], [10.345, 8.316, 15.579], [4.237, 4.452, 23.161], [5.534, 9.701, 23.53], [10.401, 4.648, 19.438], [1.49, 6.133, 19.836], [2.772, 0.953, 21.763], [6.012, 4.796, 17.717], [4.237, 7.952, 23.161], [3.638, 7.055, 19.372], [3.088, 6.43, 12.256], [0.662, 0.862, 19.362], [2.768, 4.457, 21.765], [0.29, 6.202, 23.526], [4.236, 7.892, 16.002], [0.243, 0.958, 21.567], [4.239, 0.951, 23.16], [6.664, 0.918, 17.808], [9.394, 6.482, 19.386], [8.021, 0.951, 21.772], [7.687, 5.302, 14.136], [3.092, 2.704, 23.576], [3.092, 6.206, 23.58], [2.171, 0.941, 17.837], [1.912, 1.957, 15.107], [8.551, 7.119, 16.688], [1.025, 3.442, 10.914], [1.041, 7.945, 16.257], [0.901, 4.355, 17.808], [2.658, 0.192, 16.71], [9.021, 8.28, 16.148], [1.018, 9.483, 13.906], [2.067, 0.553, 15.447], [5.713, 7.814, 17.491], [7.801, 1.039, 12.408], [3.304, 4.778, 18.986], [1.362, 2.756, 19.848], [0.913, 5.787, 11.095], [9.5, 4.64, 10.594], [2.829, 6.021, 19.326], [1.689, 1.97, 12.105], [0.35, 4.574, 10.866], [1.302, 2.718, 16.089]]}, "structure_after_r2SCAN": {"cell_angstrom": [10.5, 10.5, 29.0], "elements": "O Si Si O O Si Si O O Si O O O O O O Si Si O O O O O Si O O O O O Si O O Si Si Si O O O O O Si O Si O O Si O Si O O O O O O Si Si Si O Si O Si O O O O O Si Si Si O O O O O O O Hf O O Hf Hf O Hf O Hf O O Hf O O O Hf O O Hf O Hf O O Hf O O O O Hf O O O Hf Hf O O O Hf O Hf O Hf O O O Hf O Hf O Hf O O O Hf O O Hf O O Hf O Hf O O O Hf O O O B O O B O B B Tm O O O O O O O B Tm B O", "tags": "01110110100100100000110011110000010110001101001101000110001101001101100012212112121121211212222111121122221221122221211121122112121112212211212211111111111111111111", "positions_angstrom": [[3.617, 1.126, 7.541], [9.352, 0.622, 12.243], [6.83, 0.292, 11.319], [7.346, 0.758, 9.84], [2.63, 7.328, 5.714], [4.644, 6.706, 12.618], [3.752, 0.178, 10.942], [6.095, 4.151, 5.952], [1.086, 7.832, 17.403], [1.507, 3.139, 6.337], [9.418, 0.23, 6.168], [1.897, 7.944, 10.236], [2.141, 4.634, 6.098], [0.182, 6.115, 6.16], [6.074, 3.352, 10.447], [10.441, 2.784, 6.005], [6.279, 2.517, 6.142], [1.749, 6.162, 6.49], [7.219, 9.412, 7.02], [8.988, 1.961, 8.091], [2.662, 0.046, 12.122], [0.094, 1.14, 13.106], [2.459, 2.173, 5.44], [8.832, 9.543, 7.121], [5.458, 5.308, 12.353], [1.083, 7.94, 12.704], [3.706, 9.942, 16.522], [9.463, 9.515, 12.643], [9.32, 8.074, 6.725], [2.61, 7.685, 8.81], [4.846, 8.746, 6.481], [6.202, 2.205, 7.741], [6.778, 5.261, 6.942], [5.027, 4.911, 16.209], [9.443, 6.507, 7.096], [9.794, 0.978, 10.668], [7.667, 4.148, 12.537], [1.699, 2.822, 7.932], [9.465, 6.393, 8.728], [7.808, 2.2, 5.69], [8.42, 8.306, 12.161], [5.238, 7.674, 11.471], [3.26, 8.761, 6.258], [9.141, 7.451, 11.001], [5.09, 1.649, 5.425], [9.194, 1.832, 6.466], [3.076, 1.463, 10.05], [1.738, 7.041, 11.599], [9.324, 9.931, 8.62], [7.276, 5.795, 10.521], [3.969, 6.852, 9.124], [2.619, 8.9, 7.736], [6.53, 4.688, 8.442], [7.219, 9.233, 11.547], [6.605, 4.591, 11.4], [3.077, 2.262, 8.568], [6.088, 8.315, 7.387], [6.265, 6.781, 6.897], [8.852, 6.072, 10.19], [5.247, 0.585, 11.469], [3.602, 1.123, 5.91], [3.957, 9.394, 10.009], [8.343, 5.433, 6.597], [1.749, 6.509, 8.098], [6.138, 5.037, 15.053], [7.999, 7.297, 13.346], [5.746, 3.326, 8.819], [8.88, 0.844, 9.295], [4.809, 7.988, 9.995], [5.972, 8.356, 9.02], [3.092, 10.142, 5.408], [4.138, 3.494, 8.668], [4.009, 6.163, 16.272], [0.286, 8.143, 21.351], [0.335, 9.894, 23.306], [4.852, 7.506, 14.016], [1.701, 9.892, 21.831], [2.23, 8.226, 15.32], [4.326, 10.081, 19.135], [6.95, 2.885, 21.85], [0.247, 8.324, 19.115], [5.538, 1.14, 21.361], [9.925, 3.495, 16.366], [9.839, 2.048, 18.095], [9.541, 4.636, 22.942], [4.09, 3.606, 16.357], [8.393, 9.89, 23.371], [7.739, 6.275, 17.932], [8.851, 4.567, 17.93], [8.061, 4.635, 21.563], [9.813, 9.971, 18.453], [6.949, 6.386, 21.849], [3.136, 9.89, 23.366], [8.395, 6.39, 23.371], [1.7, 2.891, 21.828], [6.809, 9.842, 19.76], [5.332, 8.442, 19.222], [6.685, 2.933, 19.774], [9.257, 4.776, 15.039], [6.953, 9.887, 21.845], [1.507, 9.775, 19.761], [4.271, 2.655, 18.906], [5.579, 2.886, 23.322], [5.534, 4.635, 21.363], [1.699, 6.392, 21.831], [2.816, 8.143, 21.547], [8.406, 9.587, 15.916], [8.064, 8.137, 21.558], [9.54, 8.138, 22.941], [5.362, 4.337, 19.332], [8.932, 1.964, 15.7], [5.535, 8.131, 21.362], [8.394, 2.885, 23.375], [9.542, 1.139, 22.94], [5.58, 6.384, 23.322], [5.619, 1.059, 19.195], [0.284, 4.641, 21.35], [8.514, 0.679, 17.109], [2.366, 2.62, 13.744], [6.631, 6.345, 19.657], [0.337, 2.892, 23.307], [2.64, 3.27, 17.692], [10.433, 8.502, 15.416], [4.283, 4.64, 22.943], [5.579, 9.888, 23.312], [10.448, 4.85, 19.222], [1.549, 6.319, 19.622], [2.818, 1.14, 21.545], [6.068, 4.962, 17.534], [4.283, 8.139, 22.943], [3.701, 7.234, 19.138], [3.123, 6.437, 12.211], [0.707, 1.037, 19.139], [2.814, 4.644, 21.547], [0.336, 6.39, 23.308], [4.317, 8.043, 15.868], [0.289, 1.145, 21.349], [4.284, 1.138, 22.942], [6.701, 1.09, 17.564], [9.435, 6.689, 19.17], [8.066, 1.138, 21.555], [7.758, 5.415, 14.023], [3.137, 2.891, 23.358], [3.137, 6.393, 23.363], [2.241, 1.106, 17.633], [1.983, 2.134, 14.905], [8.618, 7.278, 16.455], [1.122, 3.503, 10.616], [1.116, 8.103, 16.083], [0.958, 4.53, 17.617], [2.761, 0.371, 16.516], [9.095, 8.445, 15.928], [1.177, 9.63, 13.74], [2.198, 0.746, 15.25], [5.842, 7.937, 17.317], [7.801, 1.076, 12.391], [3.351, 4.952, 18.786], [1.406, 2.925, 19.634], [0.875, 5.778, 11.208], [9.523, 4.628, 10.532], [2.881, 6.203, 19.106], [1.655, 2.038, 11.911], [0.384, 4.595, 10.76], [1.373, 2.89, 15.888]]}, "notes_on_the_results": {"known_limit": "Where our DFT code holds a lanthanide's 4f shell in the core, it uses pslibrary's PAW files with an added f projector. That projector was set by agreement with VASP, so a repeat in VASP isn't wholly independent. "}, "run_times": ["melt and quench of 2 cells with the learned potential PET-MAD, 64 runs (164 atoms): 2,099 to 4,952 s each on 4 vCPUs (AMD EPYC, Intel Xeon).", "r²SCAN relaxation in our DFT code, 128 runs (164 atoms): 104 to 811 s each on 16 vCPUs (AMD EPYC, Intel Xeon).", "HSE06 single point in our DFT code, 4 runs (164 atoms): 453 to 1,046 s each on 16 vCPUs (AMD EPYC, Intel Xeon)."]}